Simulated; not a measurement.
{"formula": "Eu3O4Br", "space_group": "Cmcm", "property": "relaxed structure and formation energy", "method": {"name": "r²SCAN", "program": "dft", "known_error": "On oxides and halides in our tests, it missed measured formation enthalpies by 0.07 eV per atom and volumes by 1% on average. Its competing phases and elements may have used any of our builds. Put on one zero, their energies agreed within 0.13 meV per atom in nine of ten, but about one magnetic run in fifty ended in another state."}, "notes": ["A learned potential took the relaxation's first steps, and DFT finished it. No distortion of lower symmetry was looked for, except any that an order of spins or orbitals brings, so the crystal may be unstable against one.", "The hull is built from a list of measured and predicted phases of these elements, in the same method. Most of those were relaxed by a learned potential and then loosely by DFT, which in a few left the potential's cell as it was.", "A label such as Eu1 counts that element's sites, in the structure's order.", "Our list of phases has no other structure of this formula, so none was compared.", "r²SCAN puts Eu's filled 4f levels too high, which narrows the gap of a compound of divalent Eu or closes it, and its volume can be 5% too small. It also binds trivalent Eu too weakly, by about 0.6 eV for each Eu atom beyond its usual error, in our test against measurement.", "Beside the open 4f shell of trivalent Ce, Eu or Yb, the gap in r²SCAN usually opens at the 4f levels, and was 4 to 8 times too narrow in our tests on five oxides.", "r²SCAN can choose the wrong magnetic order, or give one to a crystal that really has none."], "caution": "Some of these results are doubtful; see the notes after them.", "values": {"formation_energy_eV_per_atom": -2.962, "energy_above_hull_meV_per_atom": 8, "cohesive_energy_eV_per_atom": 5.37, "band_gap_eV": 0.06, "gap_is_direct": true, "least_direct_gap_eV": 0.06, "density_g_per_cm3": 6.79, "volume_Å3_per_atom": 18.34, "magnetic_order": "ferromagnetic", "kind_of_order_is_decided_in_this_method": false, "net_moment_μB_per_formula_unit": 18.0, "dimensions_of_bonding": 3, "is_polar": false, "nearest_neighbours_Å": {"Eu–O": 2.23, "Eu–Br": 3.2}, "neighbours": {"Eu1": "5 O (3 at 2.26 and 2 at 2.32 Å)", "Eu2": "5 O at 2.23 to 2.33 Å and 2 Br at 3.20 Å [1 more Br at 4.07 Å]", "O1": "3 Eu (2 at 2.23 and 1 at 2.26 Å)", "O2": "4 Eu (2 at 2.26 and 2 at 2.31 Å)", "O3": "4 Eu (2 at 2.32 and 2 at 2.33 Å)", "Br": "4 Eu at 3.20 Å"}, "shortest_distances_of_other_pairs_Å": {"Eu–Eu": 3.53}, "lowest_mixture_of_other_formulas": [{"formula": "Eu2O3", "space_group": "Ia-3", "share_of_atoms": 0.625, "formation_energy_eV_per_atom": -3.137}, {"formula": "EuOBr", "space_group": "P4/nmm", "share_of_atoms": 0.375, "formation_energy_eV_per_atom": -2.691, "structure_is_from": "the Materials Project"}], "energy_above_that_mixture_meV_per_atom": 8}, "measured": ["The measured enthalpy of formation is −3.24 ± 0.028 eV per atom, at 298 K, from vapour pressures by Knudsen effusion, taken here to be of the form with space group Cmcm (Haschke, thesis, 1969). Measured enthalpies take bromine as liquid, and the calculation as solid.", "A measured enthalpy of formation is usually for about 298 K, and from the elements in their standard states. It includes zero-point motion and the heat that the compound and its elements take up from 0 K, which a calculated formation energy leaves out.", "Measured on Eu3O4Br (phase not stated): density 6.799 g/cm³ (orthorhombic).", "Measured on Eu3O4Br (phase not stated): density 6.799 g/cm³.", "Measured on Eu3O4Br (orthorhombic): density 6.8 g/cm³.", "Measured: formation enthalpy -2500 kJ/mol (give or take 0.028, at 298 K, from vapour pressures by Knudsen effusion).", "Measured: formation enthalpy -2500 kJ/mol, or -3.24 eV per atom (give or take 0.028, at 298 K, from vapour pressures by Knudsen effusion)."], "structure": {"cell": {"a": 4.125, "b": 12.085, "c": 11.771}, "sites": [["Eu", "4c", 0, 0.3774, 0.25], ["Eu", "8f", 0, 0.322, 0.6001], ["O", "4c", 0, 0.5646, 0.25], ["O", "4c", 0, 0.8017, 0.25], ["O", "8f", 0, 0.2674, 0.0886], ["Br", "4a", 0, 0, 0]], "relaxed_in": "r²SCAN", "before_relaxation": {"source": "a calculated one from the Materials Project", "space_group": "Cmcm", "cell": {"a": 4.137, "b": 12.156, "c": 11.789}, "sites": [["Eu", "4c", 0, 0.3777, 0.25], ["Eu", "8f", 0, 0.3229, 0.5993], ["O", "4c", 0, 0.5649, 0.25], ["O", "4c", 0, 0.8015, 0.25], ["O", "8f", 0, 0.2673, 0.088], ["Br", "4a", 0, 0, 0]]}}, "notes_on_the_results": {"notes": ["Through its 5 O, Eu1 shares edges with 4 Eu, and corners with 6 Eu (Eu–O–Eu 128 to 132°). Through its 5 O and 2 Br, Eu2 shares edges with 8 Eu, and corners with 4 Eu.", "The formation energy is relative to distorted bcc Eu (antiferromagnetic in r²SCAN), O₂ molecules and solid Br₂.", "The relaxed crystal is itself among the listed phases, one from the Materials Project, and the Materials Project or the COD lists a sample in its space group.", "Its Eu has a moment of about 6 μB, which marks it as trivalent, or nearly so. The real trivalent ion has no moment in its ground state, since its orbital moment, which is left out here, cancels its spin. r²SCAN also puts its one empty majority-spin 4f level at or just above the Fermi level, which closes any real gap or makes it far too narrow.", "The magnetic order is undecided, since the lowest states are too close to rank with confidence.", "The band gap is direct, at Γ. Both edges of the gap belong to the majority spin."]}, "run_times": {"relaxation_and_ground_state": ["r²SCAN single point, 8 runs (16 atoms, spin-polarised): from 28 s (40 k-points) to 44 s (96 k-points, light settings) on 4 vCPUs (AMD EPYC), summing to 5.0 min.", "r²SCAN single point, 18 runs (spin-polarised): from 13 s (16 atoms, 96 k-points, light settings) to 77 s (32 atoms, 144 k-points) on 16 vCPUs (AMD EPYC), summing to 6.9 min.", "r²SCAN relaxation (16 atoms, 162 k-points, spin-polarised, 5 steps): 29 s on 16 vCPUs (AMD EPYC).", "r²SCAN single point with band energies, 2 runs (16 atoms, 288 k-points, spin-polarised): 26 s (bands at 4 k-points) and 40 s (bands at 147 k-points) on 16 vCPUs (AMD EPYC).", "Together these used 2.6 vCPU-hours."]}}